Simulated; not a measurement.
{"formula": "BaBi2", "space_group": "P2_1/m", "property": "optical response and colour of a metal", "method": {"name": "r²SCAN+rVV10", "program": "dft", "known_error": "In our tests on 21 metals, its reflectance near 633 nm missed the measured one by 4 percentage points in the median, but by 19 to 28 in copper, TiN and AuAl₂, and in an earlier test by 38 in VN."}, "notes": ["The spectrum is that of independent particles, without local fields or spin–orbit coupling. The free electrons' damping isn't calculated, but taken as 0.1 eV. The transitions between bands are smeared by 0.1 eV, and their lifetimes, which would smooth peaks and dips, are left out.", "A reflectance is a flat surface's at normal incidence, and the colour is that of its mirror reflection in daylight. They and ε are means over polarisations. The film is free-standing and has that mean ε, and the sunlight is AM1.5G. The sphere is far smaller than the wavelength, and a value for a range is a mean over photon energy."], "caution": "The crystal's structure or ground state is in some doubt; see the notes after the results.", "structure": {"cell": {"a": 5.268, "b": 4.604, "c": 9.479, "beta": 102.7}, "sites": [["Ba", "2e", 0.0828, 0.25, 0.207], ["Bi", "2e", 0.4546, 0.25, 0.8871], ["Bi", "2e", 0.6814, 0.25, 0.4776]], "relaxed_in": "r²SCAN+rVV10", "starting_structure": "a calculated one, made by putting other elements into a structure from the Materials Project or the Crystallography Open Database and relaxing it with the learned potential PET-OMat"}, "values": {"unscreened_plasma_energy_of_free_electrons_eV": null, "polarisation_of_plasmon_and_onset": "none, as they are those of the mean ε", "lowest_plasmon_eV": null, "interband_onset_eV": null, "reflectance_percent": {"450 nm": 51, "550 nm": 49, "633 nm": 48, "650 nm": 48}, "permittivity_at_633_nm": {"ε1": 8.9, "ε2": 19}, "interband_ε2": {"0.5 eV": 12, "0.75 eV": 13, "1 eV": 14, "1.25 eV": 23, "1.5 eV": 21, "2 eV": 19, "3 eV": 13, "5 eV": 5.4}, "colour_CIELAB": {"L*": 76, "a*": 0, "b*": -1, "C*": 1}, "sunlight_absorbed_by_an_opaque_piece_percent": 52, "daylight_through_a_10_nm_film_percent": 23, "width_of_hyperbolic_range_eV": 0.0, "absorption_of_a_small_sphere_in_water_um2_per_um3": {"400 to 700 nm": 13, "700 to 1350 nm": 3.7}, "mean_interband_ε2_from_800_to_2500_nm": 17}, "ground_state": {"method": "r²SCAN+rVV10", "program": "dft", "energy_above_hull_meV_per_atom": 0, "magnetic_order": "none"}, "notes_on_the_results": {"notes": ["In this method it is a semimetal, whose few free carriers depend on how the Fermi level is smeared. Their plasma energy comes out about 1.4 eV (1.9 along b, 1.4 at 12° from a and 0.9 at 25° from c), which is too rough to count as a value, and the plasmon gets none either.", "Up to 8 eV, the mean ε₂ of the transitions between bands has a local peak of 23 at 1.3 eV. It is already over 1 at 0.3 eV, the lowest energy that is looked at, so no onset is given.", "At 633 nm, by axis, ε is 4.7 + 28i along b, 6.2 + 15i at 4° from c and 16 + 14i nearly perpendicular to the bc plane. Depending on the polarisation, the reflectance runs from 44 to 57%, a contrast of 13 points.", "The absorption of a small sphere of it in water has no strong, clear peak between 0.5 and 5 eV, but rises to 102 μm² per μm³ by 5 eV. The sphere's plasmon needs ε₁ near −3.5 and a small ε₂.", "From 2.39 eV to 4.52 eV, ε₁ is negative for one polarisation and positive for another. But to count as hyperbolic it has to be larger in size than ε₂ in both, and no such range is 0.05 eV wide. Within that stretch it comes nearest at 2.71 eV, where ε is −5.2 + 19i along b and 4.4 + 16i at 31° from a.", "The remaining notes are on the crystal's structure and ground state.", "Learned potentials relaxed some other structures of this formula and put them higher, and DFT didn't calculate them, so one may still be lower.", "Spin–orbit coupling takes the ground state's density of states at the Fermi level from 0.12 to 0.20 per eV per atom."]}, "run_times": {"this_property": ["r²SCAN+rVV10 single point with independent-particle optics (6 atoms, 270 k-points, 135-point k-mesh for the optics, 111 bands, k·p interpolation between the k-points): 87 s on 4 vCPUs (AMD EPYC)."]}}